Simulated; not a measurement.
{"formula": "BeCl2", "space_group": "Ibam", "property": "band gap", "method": {"name": "HSE06, without phonons or spin–orbit coupling, but for the values that name the coupling", "program": "dft"}, "notes": ["HSE06's band edges were sought on its k-mesh, at points where the ground state's bands lie at or near their edges, and where its own levels pointed to a narrower gap. So a place that symmetry doesn't fix is usually taken from those bands, and is only rough.", "Coordinates of k are in the reciprocal axes of the conventional cell.", "The remaining notes are on the crystal's structure and ground state.", "A real form can lie above another if it is made at high pressure or temperature. DFT can also misrank two forms, as r²SCAN puts rutile above anatase, and hcp Co above bcc."], "caution": "The crystal's structure or ground state is in some doubt; see the notes after the results.", "values": {"band_gap_eV": 7.85, "gap_type": "indirect", "valence_top_at": "near k = (0.53, 0, 0)", "conduction_bottom_at": "Γ", "least_direct_gap_eV": 8.05, "least_direct_gap_at": "Γ", "band_gap_with_spin_orbit_eV": 7.85}, "structure": {"cell": {"a": 5.155, "b": 9.693, "c": 5.204}, "sites": [["Be", "4a", 0, 0, 0.25], ["Cl", "8j", 0.2129, 0.1135, 0]], "relaxed_in": "r²SCAN+rVV10", "starting_structure": "a measured one from the Crystallography Open Database"}, "ground_state": {"method": "r²SCAN+rVV10", "program": "dft", "energy_above_hull_meV_per_atom": 16, "band_gap_eV": 6.96, "magnetic_order": "none"}, "notes_on_the_results": {"notes": ["Spin–orbit coupling doesn't change the gap in r²SCAN on this structure, and so is taken not to change HSE06's.", "The remaining notes are on the crystal's structure and ground state.", "The crystal lies 16 meV per atom above another structure of this formula, a measured one (COD 1526854) in space group I4_1/acd."], "on_the_method": {"known_error": "In our tests on 19 halides to which it gave over 6 eV, HSE06 was 2 eV narrower than the measured gap on average."}}, "run_times": {"this_property": ["HSE06 single point with band energies (6 atoms, 48 k-points, bands at 5 k-points): 10 s on 16 vCPUs (AMD EPYC).", "r²SCAN single point, 2 runs (6 atoms): 5 s (75 k-points) and 6 s (300 k-points) on 4 vCPUs (AMD EPYC).", "r²SCAN single point with band energies, 2 runs (6 atoms, 75 k-points): 5 s (bands at 11 k-points) and 6 s (bands at 96 k-points) on 4 vCPUs (AMD EPYC).", "r²SCAN+SOC single point with band energies (6 atoms, 75 k-points, with a search for the band edges over many further k-points): 6 s on 16 vCPUs (AMD EPYC).", "Together these used 5.7 vCPU-minutes.", "Of these, the runs added for a study of the band edges with spin–orbit coupling (methods run: r²SCAN, r²SCAN+SOC) used 3.1 vCPU-minutes.", "A calculation may also rest on runs that weren't added for it."]}}